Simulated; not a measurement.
{"formula": "Fe3Cl8", "space_group": "C2/m", "property": "magnetic ordering temperature, exchange couplings and magnons", "method": {"name": "r²SCAN+U+rVV10 (U = 2.5 eV on Fe) fit to collinear orders' energies, with a classical Monte Carlo", "program": "The DFT code and UppASD 6.0.2", "known_error": "On oxides and fluorides with a U it was mostly too low, and came within a quarter of the measured ordering temperature for 7 of 9 in our first test but only 1 of 11 in a second, where it gave 0.1 to 2 times the measured one, and it was far too high for a ferromagnetic iodide."}, "notes": ["The couplings are from the energies of collinear orders, with the relaxed crystal held. 22 runs were made, in cells of up to 22 atoms. The k-meshes have 16 to 30 points.", "The magnons are from linear spin-wave theory without anisotropy.", "The Curie–Weiss temperature is much rougher than an ordering temperature, and can have the wrong sign where couplings compete.", "A coupling's neighbours are the number of such pairs that an atom of its first site has, on average.", "With a U the couplings and magnons may still be too strong. Classical spins order too low, which can hide that in the temperature.", "An element's sites are numbered as they come in the structure.", "The remaining notes are on the crystal's structure and ground state.", "In our tests on five chlorides and bromides, the gap in r²SCAN with a U was up to 1.5 eV too narrow.", "r²SCAN+U+rVV10 can choose the wrong magnetic order, or give one to a crystal that really has none."], "structure": {"cell": {"a": 12.605, "b": 7.394, "c": 5.955, "beta": 86.91}, "sites": [["Fe", "2a", 0, 0, 0], ["Fe", "4i", 0.1728, 0, 0.3756], ["Cl", "4i", 0.1648, 0, 0.7522], ["Cl", "4i", 0.3378, 0, 0.2669], ["Cl", "8j", 0.0824, 0.2319, 0.2367]], "relaxed_in": "r²SCAN+U+rVV10 (U = 2.5 eV on Fe)", "starting_structure": "a calculated one from the Open Quantum Materials Database"}, "values": {"neel_temperature_K": 79, "mean_field_temperature_K": 172, "curie_weiss_temperature_K": -49, "model_keeps_the_order": true, "magnon_bandwidth_meV": 30, "fastest_magnon_speed_km_per_s": 6.9, "slowest_magnon_speed_km_per_s": 2.2, "mean_spins_with_what_they_induce_μB": {"Fe1": 4.0, "Fe2": 5.0}, "chief_couplings": [{"pair": "Fe1–Fe2", "distance_Å": 3.2, "neighbours": 2, "spins": "parallel", "J_meV": 11.8}, {"pair": "Fe1–Fe2", "distance_Å": 4.21, "neighbours": 2, "spins": "opposed", "J_meV": -17.0}, {"pair": "Fe1–Fe2", "distance_Å": 5.89, "neighbours": 4, "spins": "opposed", "J_meV": 0.07}, {"pair": "Fe1–Fe2", "distance_Å": 6.79, "neighbours": 4, "spins": "parallel", "J_meV": -0.14}, {"pair": "Fe2–Fe2", "distance_Å": 4.47, "neighbours": 2, "spins": "parallel", "J_meV": -0.45}, {"pair": "Fe2–Fe2", "distance_Å": 4.53, "neighbours": 1, "spins": "opposed", "J_meV": -1.4}, {"pair": "Fe2–Fe2", "distance_Å": 5.95, "neighbours": 2, "spins": "opposed", "J_meV": 0.5}, {"pair": "Fe2–Fe2", "distance_Å": 6.04, "neighbours": 2, "spins": "opposed", "J_meV": -2.0}, {"pair": "Fe2–Fe2", "distance_Å": 6.41, "neighbours": 1, "spins": "parallel", "J_meV": 1.2}, {"pair": "Fe2–Fe2", "distance_Å": 7.31, "neighbours": 4, "spins": "opposed", "J_meV": -0.9}, {"pair": "Fe2–Fe2", "distance_Å": 7.39, "neighbours": 2, "spins": "parallel", "J_meV": -0.16}, {"pair": "Fe1–Fe1", "distance_Å": 7.31, "neighbours": 4, "spins": "opposed", "J_meV": -0.07}]}, "ground_state": {"method": "r²SCAN+U+rVV10", "program": "dft", "energy_above_hull_meV_per_atom": 53, "magnetic_order": "antiferromagnetic"}, "notes_on_the_results": {"notes": ["They are fitted to E = −Σ J e·e over pairs of unit vectors, so a positive J favours parallel spins. There are 14 couplings, out to 7.4 Å, which take in those of longer bonds. Of the couplings, 2 are too small to tell from none, and taken as none. The fit misses the energies by 0.01 meV per spin, where those energies span 43 meV per spin.", "All of one atom's couplings add up to: Fe1 +57.2, Fe2 +36.4 meV. In such a sum each counts as positive where it favours this order. In the model, parallel spins lie 28 meV per spin above this order, with the structure held.", "In the model this order is stable against every small turn, so no spiral, canting or other order lies lower.", "With the same couplings, quantum spins that all had one S would have mean-field and Curie–Weiss temperatures (S + 1)/S times as large as these classical ones. But the model's moments differ in size, and if the real spins do too, no such factor holds."]}, "run_times": {"this_property": ["r²SCAN+U+rVV10 single point, 19 runs (22 atoms, spin-polarised): from 11 s to 61 s (both of those: 18 k-points) on 16 vCPUs (Intel Xeon), summing to 7.0 min.", "r²SCAN+U+rVV10 single point, 3 runs (11 atoms, 30 k-points, spin-polarised): 28 to 37 s each on 4 vCPUs (Intel Xeon), summing to 96 s.", "UppASD, classical Heisenberg Monte Carlo temperature scan with the model's ground state and spin waves (6 spins and 56 couplings per cell, supercells of some thousands of spins): 19 s on 16 vCPUs (AMD EPYC).", "Together these used 2.1 vCPU-hours."]}}